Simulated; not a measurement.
{"molecule": "CF3CH=CHF", "what": "The cross section and rate for the ionisation of (E)-1,3,3,3-tetrafluoropropene by electrons, with its polarisability, in the gas", "formula": "C3H2F4", "smiles": "F/C=C/C(F)(F)F", "about": "Each species is calculated as one molecule in vacuum, in its lowest form found. Molecules are chosen to fill series, and some have never been made.", "series": ["The ions of fluoropropenes, in the gas"], "method": {"structure": "The lowest form found of the neutral, a singlet, from starts that the learned potential OrbMol-v2 proposed. It was relaxed in ωB97X-D3(BJ), in PySCF.", "cross_section": "The binary-encounter-Bethe (BEB) model of Kim and Rudd (Phys. Rev. A 50, 3954), a formula with no fitted constant, on the binding and kinetic energies of Hartree–Fock orbitals from PySCF 2.15.1. Those are in def2-TZVP. The level with the largest share (99%) of the orbital that ωB97X-D3(BJ)'s ion lacks is moved to ωB97M-V's vertical ionisation energy, as is any that lies above that, and the others keep Hartree–Fock's energies, which are often too deep. The rates depend strongly on those levels, so they're rougher than the peak. It's the total over all the ions that a collision gives, but leaves out excitation followed by autoionisation. Orbitals of like energies are listed together.", "on_G₀W₀'s_levels": "The same sum, on ωB97X-D3(BJ)'s orbitals in that basis, with their binding energies from PySCF's G₀W₀ (density-fitted, by analytic continuation), and with no level moved. Each estimates a band of the photoelectron spectrum, without spin–orbit coupling, though beyond about 20 eV a real band often breaks up into satellites. Levels that DFT puts deeper than 40 eV only keep DFT's energies, and are marked so. A level's make-up is Löwdin's, in the free atoms' orbitals.", "dipole_and_polarisability": "ωB97M-V without its VV10 term, in PySCF, with all electrons in x2c-TZVPPall and diffuse functions. The polarisability is the electronic part alone, from the dipole in small static fields."}, "checks_against_measurements": ["On 13 measured peak cross sections of main-group molecules (etchants, CO2 and halides of Si, Ga, Ge and Sn), BEB on Hartree–Fock's levels is off by a mean of 1.54 Å² (20.6%), and it misses the limits that were set beforehand (20% in values, 50% in their differences, and 85% of those with the right sign). Its mean signed error is -9.8%, and its largest is 3.71 Å². Its differences between related molecules are 38% off, and 10 of the 11 that are clearly not zero have the right sign. On those 13, BEB on G₀W₀'s levels is off by 22.7%, and misses the limits too. On 7 more (alcohols, oxides of nitrogen and C2H2), which are too few to judge, the two are off by 12.5% and 20.6%, or 16.1% and 19.5% with a rough value for SiMe4.", "The rates, and the cross sections away from the peak, aren't checked.", "On 240 measured photoelectron bands up to 20 eV, of 50 small closed-shell molecules with no metal (matched in order), G₀W₀ is off by a mean of 0.24 eV (1.6%) and at most 1.0 eV, which passes the limit of 3% that was set beforehand. On 58 measured first bands of closed shells, many with heavy atoms, G₀W₀ is off by a mean of 0.15 eV (1.3%) and at most 0.5 eV, which passes the limit of 3% that was set beforehand. Radicals' aren't checked.", "On 16 measured polarisabilities (of hydrides, halides, three metallocenes and OsO4), ωB97M-V is off by a mean of 0.31 Å³ (3.6%), which passes the limit of 6% that was set beforehand, as do its trends. Its mean signed error is -2.2%, and its largest is 0.93 Å³. Its differences between related molecules are 11% off, and 23 of the 23 that are clearly not zero have the right sign."], "vertical_ionisation_energy_eV": {"ωB97M-V": 11.13, "PBE0-D3(BJ)": 11.08, "r²SCAN-D4": 10.93, "B2GP-PLYP-D3(BJ)": 11.23, "CCSD(T)": 11.4}, "Hartree–Fock_orbitals_[binding_eV,kinetic_eV,electrons]": [[11.6, 38.7, 2, "moved to the ionisation energy"], [16.1, 60.4, 4], [17.9, 91.7, 4], [18.2, 91.2, 2], [18.9, 73.5, 2], [19.6, 80.5, 6], [20.5, 68.3, 2], [22.2, 54.6, 2], [22.5, 74.3, 4], [24.0, 63.2, 2], [26.7, 72.4, 2], [30.6, 50.1, 2], [44.7, 103.6, 6], [47.1, 91.1, 2], [308.0, 435.9, 4], [313.5, 436.5, 2], [716.8, 1013.4, 8]], "BEB_cross_section_Å²": {"12 eV": 0.0783, "15 eV": 0.357, "20 eV": 1.09, "30 eV": 3.6, "50 eV": 6.68, "70 eV": 8.0, "100 eV": 8.61, "200 eV": 7.87, "500 eV": 5.18, "1000 eV": 3.29}, "its_peak": {"eV": 112, "Å²": 8.64}, "BEB_rate_coefficient_for_Maxwellian_electrons_m³_per_s": {"kT = 2 eV": {"value": 5.5e-17, "with_the_methods'_highest_and_lowest_ionisation_energies": [4.7e-17, 6.2e-17]}, "kT = 3 eV": {"value": 5.6e-16, "with_the_methods'_highest_and_lowest_ionisation_energies": [5.1e-16, 6e-16]}, "kT = 5 eV": {"value": 4.8e-15, "with_the_methods'_highest_and_lowest_ionisation_energies": [4.6e-15, 5e-15]}, "kT = 10 eV": {"value": 3.5e-14, "with_the_methods'_highest_and_lowest_ionisation_energies": [3.5e-14, 3.6e-14]}}, "on_G₀W₀'s_levels": {"G₀W₀_levels_[binding_eV,kinetic_eV,electrons,make-up]": [[11.3, 46.8, 2, "75% C 2p, 21% F 2p"], [14.5, 79.0, 2, "68% F 2p, 25% C 2p"], [14.8, 60.4, 2, "44% F 2p, 30% C 2p"], [15.4, 96.4, 2, "100% F 2p"], [15.9, 91.2, 4, "96% F 2p"], [17.0, 83.8, 4, "96% F 2p"], [17.3, 64.3, 2, "59% F 2p, 22% C 2p"], [17.3, 73.5, 2, "79% F 2p, 20% C 2p"], [18.7, 68.3, 2, "58% F 2p, 29% C 2p"], [19.9, 48.8, 2, "49% C 2p, 34% F 2p"], [20.4, 75.0, 4, "71% F 2p"], [21.7, 64.1, 2, "45% F 2p, 23% C 2p"], [23.8, 74.7, 2, "40% F 2p, 24% C 2s"], [26.6, 51.2, 2, "54% C 2s, 24% C 2p"], [38.3, 105.5, 4, "82% F 2s"], [39.1, 99.9, 2, "77% F 2s"], [41.1, 89.3, 2, "68% F 2s, 20% C 2s"], [281.7, 435.4, 4, "99% C 1s", "DFT's"], [286.8, 435.9, 2, "99% C 1s", "DFT's"], [674.9, 1012.8, 8, "100% F 1s", "DFT's"]], "BEB_cross_section_Å²": {"12 eV": 0.0517, "15 eV": 0.313, "20 eV": 1.55, "30 eV": 4.64, "50 eV": 8.08, "70 eV": 9.49, "100 eV": 10.1, "200 eV": 9.07, "500 eV": 5.9, "1000 eV": 3.74}, "its_peak": {"eV": 106, "Å²": 10.1}, "BEB_rate_coefficient_for_Maxwellian_electrons_m³_per_s": {"kT = 2 eV": 5.5e-17, "kT = 3 eV": 6.5e-16, "kT = 5 eV": 6.1e-15, "kT = 10 eV": 4.5e-14}, "agreement": "Its first level, at 11.32 eV, is 2% above ωB97M-V's vertical ionisation energy. Its peak is 17% above that on Hartree–Fock's levels, and its rate at kT = 3 eV is 17% above theirs."}, "in_ωB97M-V": {"dipole_moment_D": 1.17, "mean_polarisability_Å³": 6.21}, "atoms_in_ωB97X-D3(BJ)_Å": "F 0.000 0.000 0.000; C -1.251 -0.459 0.080; C -2.256 0.193 -0.471; C -3.657 -0.317 -0.385; F -4.177 -0.526 -1.609; F -4.462 0.569 0.231; F -3.747 -1.477 0.291; H -1.325 -1.390 0.629; H -2.111 1.122 -1.008", "run_times": ["ωB97X-D3(BJ) relaxations of a neutral species, with its vibrations, and its single points in four functionals and with spin–orbit coupling, and its ions at that structure, its Hartree–Fock orbitals and its dipole in small fields, in PySCF (9 atoms): 546 s on 4 vCPUs (AMD EPYC).", "ωB97X-D3(BJ) single points of a neutral and its cation, with the neutral's Hartree–Fock orbitals and G0W0 levels, in PySCF (9 atoms): 38 s on 4 vCPUs (AMD EPYC)."]}